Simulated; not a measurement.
{"formula": "C14H12O8S", "space_group": "P-1", "property": "Bader charges", "method": {"name": "r²SCAN+rVV10, with Bader's analysis of the density", "program": "our DFT code", "known_error": "In our tests on over 100 crystals, our DFT code's and VASP's mean charges of an element differed by 0.01 e in the median, and by about 0.3 e at most, in perchlorates, where our DFT code's match a calculation with all the electrons."}, "notes": ["Sites are numbered by element in the order of the structure's list, and are given only where an element's atoms differ by 0.05 e or more.", "A Bader charge is not an oxidation state: in a salt it's usually smaller, and in an alloy it also counts how the atoms share the space.", "Our own script averages the atoms' charges, and gives any maximum of the density on a bond between two like atoms of a non-metal or metalloid to those atoms.", "The remaining notes are on the crystal's structure and ground state.", "In a crystal of molecules, the gap in r²SCAN+rVV10 was typically 35 to 45% narrower than by G₀W₀ in our tests."], "values": {"mean_charges_e": {"C": 0.41, "H": 0.09, "O": -1.17, "S": 2.52}, "charges_of_unlike_sites_e": {"C1": -0.05, "C2": -0.01, "C3": 1.6, "C4": 0.49, "C5": 0.42, "C6": -0.03, "C7": -0.02, "C8": 0.47, "C9": -0.03, "C10": -0.03, "C11": 0.49, "C12": 0.46, "C13": 1.57, "C14": 0.44, "H1": 0.07, "H2": 0.08, "H3": 0.1, "H4": 0.1, "H5": 0.08, "H6": 0.07, "H7": 0.09, "H8": 0.06, "H9": 0.08, "H10": 0.11, "H11": 0.12, "H12": 0.12, "O1": -1.17, "O2": -1.23, "O3": -1.14, "O4": -1.33, "O5": -1.11, "O6": -1.17, "O7": -1.1, "O8": -1.1}, "mean_basin_volumes_Å3": {"C": 8.0, "H": 5.8, "O": 14.6, "S": 12.9}}, "structure": {"cell": {"a": 6.055, "b": 7.097, "c": 15.938, "alpha": 93.94, "beta": 96.92, "gamma": 109.7}, "sites": [["C", "2i", 0.003, 0.1683, 0.1548], ["C", "2i", 0.0097, 0.2577, 0.9881], ["C", "2i", 0.02, 0.3057, 0.8996], ["C", "2i", 0.1315, 0.8165, 0.296], ["C", "2i", 0.1539, 0.7382, 0.3829], ["C", "2i", 0.2062, 0.8204, 0.9817], ["C", "2i", 0.2092, 0.865, 0.8984], ["C", "2i", 0.2098, 0.694, 0.2311], ["C", "2i", 0.2191, 0.2489, 0.1254], ["C", "2i", 0.2229, 0.294, 0.0422], ["C", "2i", 0.4156, 0.7729, 0.412], ["C", "2i", 0.469, 0.726, 0.2612], ["C", "2i", 0.4783, 0.9564, 0.669], ["C", "2i", 0.4976, 0.6504, 0.3483], ["H", "2i", 0, 0.1317, 0.2196], ["H", "2i", 0.0469, 0.1847, 0.7248], ["H", "2i", 0.0832, 0.8123, 0.4297], ["H", "2i", 0.0999, 0.5354, 0.2259], ["H", "2i", 0.3701, 0.8442, 0.0235], ["H", "2i", 0.3758, 0.9258, 0.8743], ["H", "2i", 0.3191, 0.3349, 0.6306], ["H", "2i", 0.3841, 0.2753, 0.1673], ["H", "2i", 0.3899, 0.3557, 0.0185], ["H", "2i", 0.3736, 0.7969, 0.6647], ["H", "2i", 0.4485, 0.7374, 0.4765], ["H", "2i", 0.4566, 0.3432, 0.786], ["O", "2i", 0.0108, 0.5243, 0.3712], ["O", "2i", 0.1998, 0.3946, 0.8717], ["O", "2i", 0.1976, 0.7603, 0.1484], ["O", "2i", 0.2163, 0.375, 0.4791], ["O", "2i", 0.2846, 0.0232, 0.3054], ["O", "2i", 0.3591, 0.4368, 0.3395], ["O", "2i", 0.3953, 0.0612, 0.7281], ["O", "2i", 0.4483, 0.0182, 0.5879], ["S", "2i", 0.1301, 0.3526, 0.3887]], "relaxed_in": "r²SCAN+rVV10", "starting_structure": "a measured one from the Crystallography Open Database"}, "ground_state": {"method": "r²SCAN+rVV10", "program": "our DFT code", "energy_above_hull_meV_per_atom": 282, "magnetic_order": "none"}, "notes_on_the_results": {"notes": ["The basins leave out 2% of the cell, where the density is under 0.001 electrons per bohr³.", "The remaining notes are on the crystal's structure and ground state.", "Its volume ends 6% smaller than in the measured structure from which it began. The calculation leaves out thermal and zero-point expansion."]}, "run_times": {"this_property": ["Our DFT code, r²SCAN+rVV10 single point with Bader charges (70 atoms, 60 k-points): 27 s on 16 vCPUs (AMD EPYC)."]}}